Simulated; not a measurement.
{"material": "amorphous SiO₂/largely crystalline HfO₂ with an oxide layer of 50% Ga and 50% Sc", "family": "dipole layers between amorphous silica and largely crystalline hafnia", "design": {"dopant": "Ga", "codopant": "Sc", "share": 50}, "added_cations_1e14_per_cm2": {"Ga": 3.63, "Sc": 3.63}, "method": "Learned potentials made this structure. NEP89 quenched the two films, and PET-MAD relaxed them, and then, with every mass set to 25 u, melted the middle of the stack at 5000 K, held it at 3200 K for 4.5 ps, cooled it to 1400 K in 9 ps and then to 100 K, and relaxed it. r²SCAN at 500 eV (PAW, Γ point, dipole correction) then relaxed it for up to 12 steps, towards 0.12 eV/Å. Atoms tagged 0 stayed where the potentials put them, and those tagged 2 moved as one body. The undoped stacks' and crystalline oxides' values were calculated beforehand in the DFT code, with the same PAW files. A threshold shift is the vacuum step of a blank, which is the same stack with a layer of HfO₂, less this stack's.", "check_against_measurements": "This method missed its check: for six elements, differences between mean shifts were 0.32 V off, where 0.25 was allowed and predicting no change gives 0.44. That supports a large change's direction, and not its size. The other quantities are unchecked. No measured shift was compared for Ga. Measured with Sc alone, in other stacks: −0.05 V for a whole film of its oxide, with fixed charge taken out (Adachi et al., ECS Transactions 11(4), 157, 2007).", "limits": "There is no silicon channel, gate metal or fixed charge, and the layer was put at the interface by hand. The potentials have no explicit long-range electrostatics. PET-MAD's energies favour large dipoles more than r²SCAN's do, so it probably exaggerates differences between layers. The slab's free faces can set its gap. The melt's height is fixed by an assumed volume for each oxide, which the added thickness mostly repeats.", "note": "This is one small glass. Its step scatters from glass to glass by 0.6 to 1.2 V, depending on the layer, so only the mean of many is a prediction. A state's shares are as the DFT code divides it among the atoms, and another division would give other shares.", "zero_of_the_shifts": "The blank only adds HfO₂ to HfO₂, which should shift nothing, yet its vacuum step lies 0.26 ± 0.05 V from that of the stack with no layer, for an unknown cause. So the zero of these shifts is unsure by about that much, and those from the blank were mostly more negative than the measured ones. This layer's mean shift is negative from the blank and positive from the stack with no layer, so the calculation doesn't show which way it moves a threshold.", "threshold_shift_of_all_cells_V": {"mean": -0.052, "standard_error": 0.061, "cells": 126, "mean_from_the_stack_with_no_layer": 0.207}, "r2SCAN": {"vacuum_step_hafnia_less_silica_eV": -2.745, "slab_gap_eV": 3.756, "highest_filled_state_shares": {"Si": 0.02, "O": 0.95, "Hf": 0.0, "Sc": 0.02, "Ga": 0.01}, "lowest_empty_state_shares": {"Si": 0.0, "O": 0.4, "Hf": 0.58, "Sc": 0.0, "Ga": 0.01}, "threshold_shift_V": 0.44, "largest_force_left_eV_per_angstrom": 0.092, "dopants": {"Ga": {"effective_coordination_number": 4.02, "oxygen_bond_angstrom": 1.865, "share_of_its_oxygens_on_Si": 0.53, "share_of_its_oxygens_on_Hf": 0.47}, "Sc": {"effective_coordination_number": 4.69, "oxygen_bond_angstrom": 2.098, "share_of_its_oxygens_on_Si": 0.61, "share_of_its_oxygens_on_Hf": 0.56}}, "Si_O_Si_bridges": 39, "oxygens_on_one_Si": 18, "O_O_bonds": 0}, "structure_from_the_learned_potentials": {"cell_angstrom": [10.5, 10.5, 29.0], "elements": "Si O Si Si Si O O Si O O Si O O O O O Si O Si O O O O Si O Si Si O O O O Si O O O Si Si Si O O O Si Si Si Si O Si O O O O O O Si O O Si O O O O O O O O O Si O O Si O O Hf Hf O O O O Hf O Hf O O O O O O O Hf O O O O Hf Hf O O O Hf Hf O O Hf Hf O O O Hf O O O O O O O Hf Hf O Hf O O O O O O O O Hf O Hf O Hf Hf O O Hf O Hf O Hf O Hf Hf O Sc Ga O O Sc O Sc Ga O O O O O Sc O O O Ga O Ga", "tags": "00010100000110000111010101100011010000111011011010101100001101001110101121222121112211121121222212212221221122112221221111221112121121122122111111111111111111111111", "positions_angstrom": [[4.517, 4.554, 6.367], [3.075, 4.313, 7.061], [4.161, 9.939, 6.384], [7.187, 7.877, 14.926], [8.043, 7.101, 6.45], [4.064, 0.376, 10.414], [4.951, 3.144, 5.711], [3.866, 0.668, 8.865], [1.1, 3.578, 8.727], [8.564, 9.489, 8.816], [5.426, 1.963, 6.728], [8.512, 7.768, 11.031], [1.071, 3.262, 12.592], [9.339, 2.092, 8.456], [1.422, 2.11, 6.62], [8.844, 5.83, 5.854], [1.598, 0.598, 7.201], [5.855, 8.363, 14.183], [5.015, 3.216, 12.506], [5.197, 0.839, 14.762], [9.036, 8.365, 6.512], [0.253, 8.124, 9.752], [6.899, 2.22, 7.293], [9.871, 8.486, 15.008], [2.257, 0.732, 8.679], [4.544, 8.129, 13.228], [9.359, 8.863, 10.161], [7.51, 6.721, 7.948], [4.508, 1.939, 8.082], [8.569, 0.456, 6.559], [3.173, 7.868, 13.998], [9.115, 10.226, 12.764], [5.689, 4.797, 7.474], [3.029, 6.194, 10.365], [2.621, 10.382, 6.165], [6.006, 6.187, 8.246], [9.541, 4.578, 6.569], [8.461, 1.982, 7.074], [7.527, 10.229, 12.885], [5.686, 6.123, 9.809], [9.588, 10.157, 11.212], [9.264, 9.726, 7.349], [5.638, 4.149, 15.214], [4.519, 5.959, 10.933], [1.624, 3.633, 7.174], [4.48, 9.697, 12.587], [2.154, 2.182, 13.117], [5.227, 0.574, 5.913], [7.945, 6.653, 14.202], [0.638, 4.596, 6.31], [4.768, 4.442, 11.491], [5.017, 7.252, 7.526], [10.441, 6.972, 15.158], [3.199, 10.157, 11.581], [9.304, 4.631, 8.203], [4.519, 5.859, 5.376], [5.155, 7.275, 5.899], [0.322, 10.137, 7.393], [9.033, 5.472, 17.564], [2.269, 0.816, 12.259], [6.736, 7.377, 5.515], [2.406, 8.822, 11.322], [4.384, 8.617, 5.478], [4.37, 9.854, 8.024], [0.506, 5.953, 11.683], [9.857, 3.701, 10.68], [0.036, 4.377, 12.016], [8.979, 3.137, 6.052], [4.882, 7.04, 12.103], [10.008, 3.449, 9.088], [5.653, 1.87, 11.929], [9.429, 4.768, 13.161], [3.708, 2.917, 22.103], [1.845, 6.42, 19.426], [8.952, 1.506, 21.618], [3.711, 1.545, 23.578], [1.961, 4.035, 21.801], [10.141, 0.755, 17.465], [0.21, 2.921, 22.099], [7.278, 2.667, 19.989], [5.697, 1.374, 19.499], [1.574, 7.815, 17.886], [5.457, 1.507, 21.617], [3.706, 6.805, 23.549], [0.048, 5.449, 19.706], [10.103, 3.341, 15.672], [8.976, 8.369, 18.055], [1.964, 9.292, 21.789], [5.26, 6.309, 19.623], [5.156, 10.261, 18.387], [7.209, 4.366, 23.622], [0.182, 7.942, 19.952], [3.706, 4.363, 23.624], [0.212, 8.175, 22.07], [5.457, 5.513, 23.187], [8.957, 4.032, 21.807], [7.119, 4.147, 16.016], [3.715, 9.601, 23.608], [8.962, 0.251, 23.195], [0.283, 9.366, 18.308], [5.457, 4.033, 21.812], [0.211, 4.366, 23.616], [7.212, 8.172, 22.074], [3.668, 3.745, 18.013], [0.208, 6.805, 23.541], [5.454, 6.76, 21.595], [3.736, 2.405, 19.884], [8.976, 6.715, 19.393], [5.466, 9.29, 21.792], [1.961, 6.765, 21.591], [3.126, 9.793, 16.308], [7.216, 5.483, 19.556], [7.206, 1.547, 23.579], [0.213, 9.603, 23.608], [0.211, 1.546, 23.569], [9.119, 1.496, 19.423], [3.713, 8.173, 22.071], [7.206, 6.806, 23.55], [7.25, 4.059, 18.104], [3.548, 7.77, 19.934], [3.532, 7.211, 16.765], [2.244, 10.091, 18.917], [8.953, 6.762, 21.592], [7.216, 9.602, 23.613], [5.344, 5.191, 17.808], [3.593, 5.189, 19.628], [0.347, 2.754, 19.83], [1.96, 5.513, 23.18], [5.626, 2.704, 18.088], [7.206, 2.919, 22.105], [1.771, 4.729, 17.958], [7.016, 8.978, 18.222], [8.959, 5.513, 23.182], [7.52, 0.285, 19.016], [7.28, 8.033, 19.949], [5.464, 0.251, 23.196], [1.965, 1.509, 21.616], [0.019, 1.444, 15.543], [8.961, 9.29, 21.79], [1.964, 0.251, 23.194], [0.065, 0.172, 19.868], [1.882, 1.432, 19.479], [3.612, 8.89, 18.055], [5.382, 7.781, 18.322], [2.141, 8.062, 15.611], [5.93, 0.526, 13.138], [5.985, 3.59, 13.753], [9.822, 8.753, 13.35], [3.691, 1.25, 15.788], [9.735, 0.805, 13.835], [9.217, 6.826, 12.537], [1.607, 7.291, 10.666], [8.996, 3.04, 18.124], [3.563, 2.922, 13.201], [6.755, 7.579, 16.469], [4.366, 3.398, 16.006], [0.422, 9.424, 15.82], [9.101, 5.044, 15.29], [8.341, 8.982, 15.347], [1.873, 1.679, 14.69], [2.568, 2.072, 17.624], [5.18, 6.576, 16.526], [5.211, 5.683, 14.979], [10.475, 4.218, 18.256]]}, "structure_after_r2SCAN": {"cell_angstrom": [10.5, 10.5, 29.0], "elements": "Si O Si Si Si O O Si O O Si O O O O O Si O Si O O O O Si O Si Si O O O O Si O O O Si Si Si O O O Si Si Si Si O Si O O O O O O Si O O Si O O O O O O O O O Si O O Si O O Hf Hf O O O O Hf O Hf O O O O O O O Hf O O O O Hf Hf O O O Hf Hf O O Hf Hf O O O Hf O O O O O O O Hf Hf O Hf O O O O O O O O Hf O Hf O Hf Hf O O Hf O Hf O Hf O Hf Hf O Sc Ga O O Sc O Sc Ga O O O O O Sc O O O Ga O Ga", "tags": "00010100000110000111010101100011010000111011011010101100001101001110101121222121112211121121222212212221221122112221221111221112121121122122111111111111111111111111", "positions_angstrom": [[4.517, 4.554, 6.367], [3.075, 4.313, 7.061], [4.161, 9.939, 6.384], [7.177, 7.966, 14.837], [8.043, 7.101, 6.45], [4.068, 0.409, 10.415], [4.951, 3.144, 5.711], [3.866, 0.668, 8.865], [1.1, 3.578, 8.727], [8.564, 9.489, 8.816], [5.426, 1.963, 6.728], [8.517, 7.858, 11.044], [1.118, 3.36, 12.539], [9.339, 2.092, 8.456], [1.422, 2.11, 6.62], [8.844, 5.83, 5.854], [1.598, 0.598, 7.201], [5.818, 8.436, 14.137], [5.016, 3.256, 12.442], [5.284, 0.902, 14.756], [9.036, 8.365, 6.512], [0.247, 8.182, 9.741], [6.899, 2.22, 7.293], [9.839, 8.642, 14.932], [2.257, 0.732, 8.679], [4.511, 8.185, 13.176], [9.365, 8.928, 10.15], [7.51, 6.721, 7.948], [4.508, 1.939, 8.082], [8.569, 0.456, 6.559], [3.145, 7.895, 13.939], [9.082, 10.34, 12.683], [5.689, 4.797, 7.474], [3.041, 6.272, 10.294], [2.621, 10.382, 6.165], [6.006, 6.187, 8.246], [9.541, 4.578, 6.569], [8.461, 1.982, 7.074], [7.495, 10.277, 12.806], [5.701, 6.122, 9.809], [9.588, 10.259, 11.147], [9.264, 9.726, 7.349], [5.631, 4.266, 15.09], [4.506, 6.01, 10.898], [1.624, 3.633, 7.174], [4.43, 9.77, 12.588], [2.147, 2.233, 13.052], [5.227, 0.574, 5.913], [7.958, 6.765, 14.107], [0.638, 4.596, 6.31], [4.678, 4.492, 11.476], [5.017, 7.252, 7.526], [10.441, 7.138, 15.064], [3.166, 10.204, 11.553], [9.304, 4.631, 8.203], [4.519, 5.859, 5.376], [5.155, 7.275, 5.899], [0.322, 10.137, 7.393], [9.012, 5.632, 17.426], [2.212, 0.864, 12.198], [6.736, 7.377, 5.515], [2.386, 8.864, 11.31], [4.384, 8.617, 5.478], [4.37, 9.854, 8.024], [0.525, 6.003, 11.622], [9.848, 3.726, 10.676], [0.048, 4.443, 11.97], [8.979, 3.137, 6.052], [4.874, 7.113, 12.046], [10.008, 3.449, 9.088], [5.669, 1.921, 11.86], [9.464, 4.854, 13.128], [3.681, 3.063, 21.943], [1.826, 6.564, 19.266], [8.924, 1.652, 21.457], [3.683, 1.691, 23.417], [1.934, 4.181, 21.64], [10.113, 0.928, 17.375], [0.182, 3.067, 21.938], [7.244, 2.824, 19.838], [5.659, 1.536, 19.339], [1.537, 7.968, 17.73], [5.43, 1.653, 21.457], [3.679, 6.951, 23.388], [0.027, 5.602, 19.553], [10.099, 3.472, 15.601], [8.956, 8.528, 17.919], [1.936, 9.438, 21.629], [5.233, 6.501, 19.449], [5.107, 10.457, 18.204], [7.182, 4.512, 23.461], [0.165, 8.091, 19.8], [3.678, 4.509, 23.463], [0.185, 8.321, 21.909], [5.43, 5.659, 23.027], [8.93, 4.178, 21.646], [7.1, 4.287, 15.903], [3.687, 9.747, 23.447], [8.934, 0.397, 23.035], [0.26, 9.518, 18.188], [5.429, 4.179, 21.651], [0.184, 4.511, 23.456], [7.184, 8.318, 21.913], [3.636, 3.901, 17.859], [0.181, 6.951, 23.381], [5.427, 6.906, 21.435], [3.702, 2.569, 19.739], [8.949, 6.868, 19.233], [5.439, 9.436, 21.632], [1.934, 6.911, 21.431], [3.068, 9.926, 16.157], [7.191, 5.659, 19.41], [7.179, 1.693, 23.418], [0.186, 9.749, 23.447], [0.184, 1.692, 23.408], [9.085, 1.641, 19.269], [3.686, 8.319, 21.91], [7.179, 6.951, 23.389], [7.211, 4.214, 17.99], [3.517, 7.924, 19.774], [3.511, 7.335, 16.672], [2.214, 10.24, 18.784], [8.926, 6.908, 21.432], [7.188, 9.748, 23.452], [5.323, 5.362, 17.668], [3.57, 5.355, 19.466], [0.318, 2.907, 19.686], [1.933, 5.659, 23.02], [5.595, 2.878, 17.956], [7.179, 3.065, 21.944], [1.738, 4.87, 17.806], [7.005, 9.15, 18.059], [8.931, 5.659, 23.022], [7.474, 0.455, 18.856], [7.252, 8.202, 19.791], [5.437, 0.397, 23.036], [1.937, 1.655, 21.455], [-0.014, 1.573, 15.442], [8.934, 9.436, 21.63], [1.937, 0.397, 23.033], [0.036, 0.328, 19.746], [1.846, 1.583, 19.323], [3.59, 9.065, 17.898], [5.364, 7.993, 18.178], [2.075, 8.15, 15.52], [5.903, 0.582, 13.084], [6.01, 3.663, 13.658], [9.81, 8.895, 13.287], [3.699, 1.364, 15.663], [9.676, 0.95, 13.74], [9.286, 6.923, 12.502], [1.614, 7.344, 10.603], [8.96, 3.209, 18.001], [3.602, 2.876, 13.187], [6.765, 7.626, 16.373], [4.362, 3.524, 15.879], [0.374, 9.593, 15.739], [9.069, 5.151, 15.2], [8.299, 9.103, 15.266], [1.834, 1.76, 14.616], [2.562, 2.211, 17.478], [5.145, 6.705, 16.351], [5.185, 5.787, 14.824], [10.446, 4.368, 18.1]]}, "run_times": ["melt and quench of 2 cells with the learned potential PET-MAD, 64 runs (164 atoms): 2,582 to 6,351 s each on 4 vCPUs (AMD EPYC, Intel Xeon).", "r²SCAN relaxation, 127 runs (164 atoms): 113 to 1,102 s each on 16 vCPUs (AMD EPYC, Intel Xeon).", "HSE06 single point, 4 runs (164 atoms): 692 to 893 s each on 16 vCPUs (AMD EPYC, Intel Xeon)."]}